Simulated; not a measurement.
{"formula": "Ac3SbN2", "space_group": "Cmcm", "property": "Mössbauer parameters", "of": {"nucleus": "121Sb"}, "method": {"name": "r²SCAN+rVV10", "program": "dft", "known_error": "In our tests its isomer shifts missed 16 measured ones by 0.5 mm/s on average, and its quadrupole couplings missed 83 measured ones of various elements, three of them Sb's, by 10% in the median."}, "notes": ["The parameters are for atoms at rest. Velocities are for the γ ray of 37.13 keV. The coupling is eQVzz, for the ground level's tabulated quadrupole moment Q of −543 mb (Stone, IAEA, INDC(NDS)-0833, 2021).", "The isomer shift is against InSb, from the density at the nucleus by a straight line that is fitted to the measured shifts of 16 sites. In our tests that line put InSb itself at +0.47 mm/s, and not at zero. How well it ranks similar crystals hasn't been tested.", "Spin–orbit coupling is left out, which can move the gradients at and beside Sb. In our tests it moved some heavy elements' by next to nothing, and Bi's in Bi₂Se₃ by over half.", "The remaining notes are on the crystal's structure and ground state.", "The gap in r²SCAN+rVV10 is typically 20 to 30% too narrow, by our tests.", "With spin–orbit coupling a gap in r²SCAN+rVV10 is usually too narrow, so it needn't be nearer the real one than the gap without."], "structure": {"cell": {"a": 9.869, "b": 11.754, "c": 6.148}, "sites": [["Ac", "4c", 0, 0.1015, 0.25], ["Ac", "8g", 0.2163, 0.3944, 0.25], ["Sb", "4c", 0, 0.6813, 0.25], ["N", "8e", 0.1592, 0, 0]], "relaxed_in": "r²SCAN+rVV10", "starting_structure": "a calculated one from the Alexandria database"}, "values": {"sites": {"Sb": {"isomer_shift_mm_per_s": 0.89, "quadrupole_coupling_mm_per_s": -0.26, "Vzz_1e21_V_per_m2": 0.6, "asymmetry": 0.07, "Vzz_axis": "along b"}}}, "ground_state": {"method": "r²SCAN+rVV10", "program": "dft", "energy_above_hull_meV_per_atom": 32, "magnetic_order": "none"}, "notes_on_the_results": {"notes": ["By Löwdin's projections, Sb's valence shell holds 1.57 s and 3.87 p electrons, of which the p orbital along the axis of Vzz holds 1.28 electrons, and the two across it 1.30 each on average. These counts move charge from anions to cations, so they compare only between sites with like neighbours, and to about 0.03 electron. In our tests an imbalance of under 0.2 electron followed the gradient poorly. In a few test crystals an s electron was worth about −19 mm/s of shift, and a p electron +1."]}, "run_times": {"this_property": ["r²SCAN+rVV10 single point with electric field gradients (12 atoms, 120 k-points): 74 s on 4 vCPUs (Intel Xeon).", "r²SCAN+rVV10 single point (12 atoms, 120 k-points): 84 s on 4 vCPUs (Intel Xeon).", "Together these used 11 vCPU-minutes."]}}